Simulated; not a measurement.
{"formula": "In3AlP4", "space_group": "P-43m", "property": "surface energy and band edges", "of": {"face": "(1 0 0)", "termination": "half a plane of In, with 2 P at 1.51 Å beneath it as cut"}, "method": {"name": "r²SCAN on a slab, with HSE06 for the band edges that are marked so", "program": "dft", "known_error": "In our tests on ten faces, ionisation energies were on average 0.4 eV off in HSE06 and 0.8 in r²SCAN, and up to 1.1 and 1.7 too low (MgO), and seven faces' affinities 0.3 and 0.4 eV off on average, and up to 0.9 and 1.2; the surface energy is untested."}, "notes": ["The band edges are the crystal's own, and leave out the face's states in the gap.", "The cut leaves half of one plane on each side, and a face that ends in a whole plane can have very different values.", "The cut breaks 11.9 In–P (2.55 Å) bonds per nm², for the two new faces together.", "The slab is bare and stoichiometric. A learned potential (PET-OMat) chose its cut and starting positions, from which r²SCAN relaxed it, with its middle held. A reconstruction may have been missed.", "The remaining notes are on the crystal's structure and ground state.", "The gap in r²SCAN is typically 20 to 30% too narrow, by our tests."], "caution": "Some of these results are doubtful; see the notes after them.", "values": {"surface_energy_J_per_m2": 1.03, "ionisation_energy_eV": 5.04, "electron_affinity_eV": 3.35, "ionisation_energy_hse06_eV": 5.22, "electron_affinity_hse06_eV": 3.21, "gap_at_face_eV": 1.56, "empty_surface_states_below_conduction_bottom_eV": 0.12, "tensile_surface_stress_averaged_over_directions_N_per_m": 0.2, "outer_atoms_move_out_from_slab_middle_A": {"In": -1.11}}, "structure": {"cell": {"a": 5.793}, "sites": [["In", "3c", 0, 0.5, 0.5], ["Al", "1a", 0, 0, 0], ["P", "4e", 0.2386, 0.2386, 0.2386]], "relaxed_in": "r²SCAN", "starting_structure": "a calculated one from the Alexandria database", "slab": {"atoms": 32, "thickness_A": 23.2, "surface_cell": {"a": 5.79, "b": 5.79, "gamma": 90.0}}}, "ground_state": {"method": "r²SCAN", "program": "dft", "energy_above_hull_meV_per_atom": 9, "magnetic_order": "none"}, "notes_on_the_results": {"notes": ["Relaxing moves In atoms by up to 1.1 Å, so the values are of a face that has rearranged, and may no longer end as it was cut."]}, "run_times": {"this_property": ["The learned potential PET-OMat, first guess at the structure, which DFT may not use (8 atoms): 12 s on 4 vCPUs (Intel Xeon).", "The learned potential PET-OMat, screening and relaxations of candidate slabs, 3 runs (at most 128 atoms): from 55 s (1 face) to 5.1 min (9 faces) on 16 vCPUs (AMD EPYC), summing to 7.2 min.", "r²SCAN single point, 9 runs: from 18 s (40 atoms, 12 k-points, cell with vacuum) to 5.8 min (96 atoms, 25 k-points, cell with vacuum) on 16 vCPUs (AMD EPYC), summing to 12 min.", "r²SCAN single point, 11 runs: from 7 s (8 atoms, 72 k-points) to 59 s (8 atoms, 1,300 k-points) on 4 vCPUs (AMD EPYC), summing to 4.1 min.", "r²SCAN relaxation in a fixed cell, 6 runs (cell with vacuum): from 10 s (24 atoms, 9 k-points, 5 steps) to 57 s (48 atoms, 6 k-points, 10 steps) on 16 vCPUs (AMD EPYC), summing to 2.4 min.", "r²SCAN single point with band energies, 3 runs (cell with vacuum): from 25 s (32 atoms, 16 k-points, bands at 20 k-points) to 67 s (48 atoms, 8 k-points, bands at 22 k-points) on 16 vCPUs (AMD EPYC), summing to 2.3 min.", "r²SCAN single point with band energies, 2 runs (8 atoms, bands at 1 k-point): 5 s (32 k-points) and 6 s (54 k-points) on 4 vCPUs (AMD EPYC).", "HSE06 single point with band energies (8 atoms, 54 k-points, bands at 1 k-point): 14 s on 16 vCPUs (AMD EPYC).", "HSE06 single point, 3 runs (cell with vacuum): from 1.7 min (32 atoms, 3 k-points) to 2.9 min (24 atoms, 6 k-points) on 16 vCPUs (AMD EPYC), summing to 7.2 min.", "Together these used 8.7 vCPU-hours.", "These runs were for 4 cuts of its faces together."]}}